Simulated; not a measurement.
{"title": "Selective deposition: a molecule's loss from a full layer of benzotriazole on bare Cu(111), by H₂ [hydrogen]", "notation": "A star marks what is bound to the surface. Where an atom or a bond is called the face's, it may be the layer's.", "scope": "Only a few sorts of loss were searched, and “the by-product” is whatever leaves the layer. The co-reactant has to react within the layer. Any that splits elsewhere on the metal and diffuses in is left out. What leaves may be another tautomer than the inhibitor's.", "series": [{"series": "Selective deposition: a molecule's loss from a layer of benzotriazole on each surface, by H₂ [hydrogen]", "what_changes": "the surface"}, {"series": "Selective deposition: a molecule's loss from a layer of each inhibitor on bare Cu(111), by H₂ [hydrogen]", "what_changes": "the inhibitor"}, {"series": "Selective deposition: a molecule's loss from a layer of benzotriazole on bare Cu(111), by each co-reactant", "what_changes": "the co-reactant"}], "method": {"slab": "The slab was cut from the bulk crystal, with 4 atomic layers. The lowest 2 are held at the bulk's places. Its pattern was then repeated in a wider cell. It carries a layer of C₆H₄N₃ from benzotriazole, held by N–Cu bonds (benzotriazole → C₆H₄N₃* + ½ H₂), with 7 in the cell, or 4.7 per nm². Learned potentials proposed that packing, and it's full by our own criterion. For each sort of loss up to three molecules were tried, from the half that the potential finds better held (or the nearest pairs, for a disulfide), and the easiest is given. A weaker one may go sooner, and the last ones later. For this record DFT relaxed all but the 54 held atoms of the slab's 199 (Cu₁₀₈C₄₂H₂₈N₂₁), in a periodic cell of 13.08 by 13.08 Å at 120° (1.48 nm²) that is 30 Å high.", "dft": "Plane-wave PAW DFT, with a cutoff of 510 eV (around which the plane waves fade out), a 2×2 mesh of k-points shifted from Γ by 0.5 and 0.5 of a step, Gaussian smearing of 0.2 eV and a dipole correction. Each gas is one molecule in a box, at the same cutoff. Structures were converged on r²SCAN+rVV10's own forces, to 0.03 eV/Å unless a doubt says otherwise, by our optimiser, in which a learned potential only chooses the next point. Each energy is then a single point with a search for lower electronic states, magnetic ones included. The values in optB88-vdW, rev-vdW-DF2 and RPBE are such single points on r²SCAN+rVV10's structures, and not those methods' own minima or saddles. RPBE has no dispersion term, so can put a state that dispersion binds, as it does a large adsorbed molecule, far too high.", "search_for_poses": "The bound state is the lowest unreacted one that the searches for reactions met, so only places near the reacting sites were tried.", "search_for_reactions": "The sorts of reaction were chosen by rule, from the molecule's groups and the face's sites. Each was searched with the potential PET-MAD (PET-MAD-S 1.6, learned from r²SCAN without spin), with D3(BJ) added, from many docked starts at a few sites of each kind, by climbing from half-made bonds and by driving them. DFT followed the likeliest paths of the likeliest sorts, going by their tops and by how firmly their products are held. A product is its own path's, and a lower one may lie at another site. A saddle has a negative curvature in DFT, and was followed down on both sides. No barrier was searched for between the gas, the bound state and a path's own start. A lower path, or another reaction altogether, may exist.", "warnings": "The optimiser's points go through the program's interface for dynamics, which can warn of a trajectory's energy whenever the search jumps to an unrelated structure. A real change of electronic state at a given structure shows against its single point, and is then listed as a doubt.", "states": "All of these are r²SCAN+rVV10's, unless a key names another method. An atom's number is its place in the cell, and a bonded neighbour is any atom within about 1.3 times the sum of the covalent radii, which at a saddle can be a mere contact. Energies count from the surface before the step, with any arriving gas far away. An imaginary wavenumber is from DFT's curvature along a direction that the optimiser's model gave, so its size is a lower limit. Where a molecule has no bound empty level, its LUMO is a state of its box. The dipole is the whole cell's, and is positive where its positive end is on top. Lists of vibrations hold the other atoms still, and so can give a smaller imaginary one. Positions are those of the molecule and the atoms that hold it, with the vacuum along +z."}, "known_errors": ["This method's transition states missed our check against measurements: r²SCAN+rVV10 put 18 of 19, mostly of small molecules on silicon and metals, lower against the gas than experiments do, and was off by 0.38 eV on average (76% of their mean size, or 3.7 decades in a rate at 250 °C), and rev-vdW-DF2 by 0.30 eV (59%). A second check judged r²SCAN+rVV10's mean errors by pass marks that we fixed beforehand. Its measurements are mostly of small molecules, and its desorptions mostly of weakly bound ones, near 200 K. The 55 free-energy barriers to desorption from metals were 22% off, mostly too high, which passes, but is no better than guessing one value for all (rev-vdW-DF2 was 30% off, mostly too low, and misses). Without Au and Ag r²SCAN+rVV10's error is 32%, which would miss. The 31 on bare oxides and graphite were 18% off, which passes (rev-vdW-DF2 was 29% off, and misses). The 20 prefactors of desorption were 1.5 decades off, mostly too high, which only just passes, but is no better than guessing one value for all. The 16 free-energy barriers to a first reaction on metals were 26% off, mostly too low, which misses (rev-vdW-DF2 was 26% off, mostly too low, and misses). The 14 free-energy barriers to a layer's decomposition on metals were 51% off, mostly too high, which misses, and is no better than guessing one value for all (rev-vdW-DF2 was 50% off, and misses). The worst was four times too high, in a perfect layer that left its fragments no free site, and 3 more layers gave no value. The 10 chances that a precursor reacts at a collision were 4.2 decades off, too high in 8, which misses, and is no better than guessing one value for all (rev-vdW-DF2 was 4.0 decades off, too high in 8, and misses). About half of those references are our estimates from the dose that saturates a face, whereas the calculation is for its best site. The 12 chances that H₂ or CH₄ reacts at a collision with a metal were 1.6 decades off, too high in 12, which passes (rev-vdW-DF2 was 1.0 decades off, too high in 10, and passes). The 43 full layers' densities were 27% off, which misses. On metals the outcome was right for 42 of 43 molecules that react on heating, and 18 of 27 that leave whole, which misses. Another 5 of its slowest cases hadn't ended. No rate was checked for a precursor of Mo, Ru or Hf, on a native oxide, or for any precursor on a layer.", "Outside the rates, energies are electronic ones, extrapolated to no smearing, with no zero-point, thermal or entropy terms and no spin–orbit coupling. They hold for this slab and coverage, and the slab's size wasn't varied for this case.", "The layer is one small, perfect patch, and its neighbours' rearranging adds noise to every energy. A molecule beside a gap, a step or an earlier loss may go much sooner. One that has made further bonds to the face or to its neighbours, which this layer leaves out, may go much later.", "These are calculated steps on ideal slabs, and no forecast of whether or where a film grows, even where the methods agree. A rule that we built on such steps called 22 of 50 published cases of selective deposition rightly (44%), where always saying “no selectivity” gets 25."], "reactions": [{"sort": "the group's replacement by the co-reactant", "equation": "C₆H₄N₃* + H₂ → benzotriazole + H*", "reacting_bonds": {"where_the_path's_search_began": "at a Cu atom bonded to nine Cu and one N, for the second molecule that was tried", "bonds_to_form": ["H201–N178"], "bonds_to_break": ["H200–H201"], "pairs_that_the_search_drew_together": ["H200–Cu94"], "bonds_free_to_break_or_stay": ["N179–Cu94", "N180–Cu82", "N180–Cu99"]}, "outcome": "One saddle was found on the path.", "doubts": ["Some of these results are doubtful; see the notes after them."], "values": [{"quantity": "energy of the highest saddle, from the reactants apart", "eV": {"r²SCAN+rVV10": 0.51, "optB88-vdW": 0.61, "rev-vdW-DF2": 0.55, "RPBE": 0.67}, "agreement": "The slab's 3 methods with dispersion agree on the sign, and span 0.10 eV, or 20% of r²SCAN+rVV10's value. RPBE, without dispersion, has the same sign as r²SCAN+rVV10."}, {"quantity": "largest rise to a saddle on the path itself", "definition": "The energy of the saddle less that of the adsorbed complex. The path itself starts 0.08 eV above the latter, and no barrier between those two was calculated.", "eV": {"r²SCAN+rVV10": 0.41, "optB88-vdW": 0.37, "rev-vdW-DF2": 0.33, "RPBE": 0.13}, "agreement": "The slab's 3 methods with dispersion span 0.08 eV, or 20% of r²SCAN+rVV10's value."}, {"quantity": "reaction energy with all the products on the surface, from the reactants apart", "eV": {"r²SCAN+rVV10": -0.48, "optB88-vdW": -0.32, "rev-vdW-DF2": -0.37, "RPBE": -0.37}, "agreement": "The slab's 3 methods with dispersion agree on the sign, and span 0.16 eV, or 33% of r²SCAN+rVV10's value. RPBE, without dispersion, has the same sign as r²SCAN+rVV10."}, {"quantity": "reaction energy with the by-product in the gas, from the reactants apart", "eV": {"r²SCAN+rVV10": 0.99, "optB88-vdW": 1.11, "rev-vdW-DF2": 0.77, "RPBE": -1.75}, "agreement": "The slab's 3 methods with dispersion agree on the sign, and span 0.34 eV, or 34% of r²SCAN+rVV10's value. RPBE, without dispersion, has the opposite sign to r²SCAN+rVV10."}, {"quantity": "desorption energy of the by-product, which includes the surface's relaxation afterwards, with no barrier searched for"}], "states": [{"state": "the path's start", "is": "a minimum", "energy_eV": 0.18, "lengths_Å": {"H201–N178": 2.14, "H200–H201": 0.77, "H200–Cu94": 3.09, "N179–Cu94": 1.94, "N180–Cu82": 2.13, "N180–Cu99": 2.24}, "other_bonds_since_the_reactants": "Cu93–H200 formed"}, {"state": "the saddle", "is": "a saddle", "energy_eV": 0.51, "lengths_Å": {"H201–N178": 1.33, "H200–H201": 1.0, "H200–Cu94": 2.72, "N179–Cu94": 1.93, "N180–Cu82": 2.19, "N180–Cu99": 2.61}, "angles_deg": {"H200–H201–N178": 156}, "imaginary_wavenumber_per_cm": 1141, "bonded_neighbours_Å": {"Cu82": "N180 2.19, 9 Cu at 2.44 to 2.58", "Cu94": "N179 1.93, 9 Cu at 2.43 to 2.57", "Cu99": "9 Cu at 2.42 to 2.55", "N178": "N179 1.31, H201 1.33, C177 1.36", "N179": "N178 1.31, N180 1.33, Cu94 1.93", "N180": "N179 1.33, C181 1.37, Cu82 2.19", "H200": "H201 1.00, Cu93 1.69", "H201": "H200 1.00, N178 1.33"}, "bader_charges_e": {"Cu82": 0.17, "Cu94": 0.18, "Cu99": 0.1, "N178": -0.69, "N179": -0.22, "N180": -0.71, "H200": -0.33, "H201": 0.37}, "work_function_eV": 3.57, "dipole_e_Å": 1.12, "other_bonds_since_the_reactants": "Cu93–H200 formed"}, {"state": "the path's end", "is": "a minimum", "energy_eV": -0.48, "lengths_Å": {"H201–N178": 1.01, "H200–H201": 2.57, "H200–Cu94": 1.81, "N179–Cu94": 2.05, "N180–Cu82": 2.5, "N180–Cu99": 2.75}, "bonded_neighbours_Å": {"Cu82": "9 Cu at 2.45 to 2.56", "Cu94": "H200 1.81, N179 2.05, 9 Cu at 2.47 to 2.66", "Cu99": "9 Cu at 2.43 to 2.55", "N178": "H201 1.01, N179 1.34, C177 1.36", "N179": "N180 1.31, N178 1.34, Cu94 2.05", "N180": "N179 1.31, C181 1.37", "H200": "Cu93 1.67, Cu98 1.69, Cu94 1.81", "H201": "N178 1.01"}, "bader_charges_e": {"Cu82": 0.1, "Cu94": 0.25, "Cu99": 0.07, "N178": -0.81, "N179": -0.17, "N180": -0.63, "H200": -0.32, "H201": 0.49}, "work_function_eV": 3.34, "dipole_e_Å": 1.31, "other_bonds_since_the_reactants": "Cu93–H200 and Cu98–H200 formed"}, {"state": "the surface after the step", "is": "a minimum", "lengths_Å": {"H200–Cu94": 1.7}, "bonded_neighbours_Å": {"Cu82": "9 Cu at 2.45 to 2.53", "Cu94": "H200 1.70, 9 Cu at 2.45 to 2.57", "Cu99": "9 Cu at 2.45 to 2.62", "H200": "Cu94 1.70, Cu98 1.72, Cu93 1.73"}, "bader_charges_e": {"Cu82": -0.02, "Cu94": 0.08, "Cu99": 0.02, "H200": -0.3}, "work_function_eV": 3.84, "dipole_e_Å": 0.91, "other_bonds_since_the_reactants": "Cu93–H200 and Cu98–H200 formed, and Cu86–N192 parted"}, {"state": "the leaving gas", "is": "a molecule of C₆H₅N₃", "lengths_Å": {"H201–N178": 1.01}, "bonded_neighbours_Å": {"N178": "H201 1.01, C177 1.36, N179 1.36", "N179": "N180 1.29, N178 1.36", "N180": "N179 1.29, C181 1.38", "H201": "N178 1.01"}, "bader_charges_e": {"N178": -0.84, "N179": -0.05, "N180": -0.53, "H201": 0.45}, "homo_lumo_gap_eV": {"r²SCAN+rVV10": 4.18}}], "vibrations_at_its_top": {"method": "r²SCAN+rVV10, harmonic, with imaginary wavenumbers written as negative", "moving_atoms": "C6H6N3", "zero_point_energy_less_the_reactants_eV": 0.08, "wavenumbers_per_cm": [3206, 3189, 3172, 3155, 1676, 1637, 1602, 1521, 1470, 1428, 1415, 1328, 1284, 1266, 1262, 1217, 1190, 1164, 1146, 1043, 1015, 996, 965, 918, 872, 866, 803, 777, 764, 673, 641, 583, 562, 502, 462, 439, 289, 260, 170, 152, 136, 106, 99, 69, -1157]}, "positions_Å": {"the saddle": "Cu82 -1.46 5.08 12.25; Cu93 -5.77 2.51 12.20; Cu94 -3.66 3.75 12.06; Cu99 -3.66 6.30 12.06; C174 -2.26 6.36 17.65; C175 -3.21 5.46 18.18; C176 -3.91 4.58 17.38; C177 -3.62 4.62 16.02; N178 -4.07 3.87 14.97; N179 -3.41 4.25 13.91; N180 -2.53 5.22 14.15; C181 -2.65 5.50 15.49; C182 -1.96 6.41 16.30; H183 -1.76 7.04 18.32; H184 -3.40 5.47 19.25; H185 -4.65 3.90 17.78; H186 -1.23 7.09 15.89; H200 -5.18 2.28 13.76; H201 -4.86 2.94 14.45", "the surface after the step": "Cu82 -1.49 5.02 12.11; Cu93 -5.77 2.60 12.18; Cu94 -3.63 3.80 12.16; Cu98 -3.62 1.34 12.07; Cu99 -3.63 6.25 12.10; H200 -4.30 2.55 13.10"}, "notes_on_the_results": {"doubts": ["By the surface after the step, Cu86–N192 parted too. The energies include that."]}}], "notes_on_the_results": {"doubts": ["No bound state of the whole molecule was found."]}, "run_times": ["r²SCAN+rVV10 relaxation, with the learned potential PET-MAD choosing the steps, 5 runs (187 to 201 atoms): 257 to 1,215 s each on 16 vCPUs (AMD EPYC, Intel Xeon).", "r²SCAN+rVV10 single point, with a search for lower electronic states, 8 runs (187 to 201 atoms): 1,116 to 2,838 s each on 16 vCPUs (AMD EPYC, Intel Xeon).", "r²SCAN+rVV10 relaxation of a molecule in the DFT code, with the learned potential PET-MAD choosing the steps, 2 runs (2 to 14 atoms): 15 to 35 s each on 8 vCPUs (AMD EPYC).", "r²SCAN+rVV10 single point of a molecule in the DFT code, with a search for lower electronic states, 2 runs (2 to 14 atoms): 15 to 46 s each on 8 vCPUs (AMD EPYC).", "search for the step's paths with the learned potential PET-MAD and D3(BJ) (201 atoms): 4,436 s on 32 vCPUs (Intel Xeon).", "r²SCAN+rVV10 search for saddles and their ends in the DFT code, with the learned potential PET-MAD choosing the steps (201 atoms): 7,690 s on 16 vCPUs (Intel Xeon).", "anneals by molecular dynamics, and relaxations with a learned potential, and not DFT (187 atoms): 22 s on one shared H100.", "rev-vdW-DF2 single point of a molecule in the DFT code, with a search for lower electronic states, 2 runs (2 to 14 atoms): 9 to 27 s each on 8 vCPUs (AMD EPYC).", "optB88-vdW single point of a molecule in the DFT code, with a search for lower electronic states, 2 runs (2 to 14 atoms): 10 to 26 s each on 8 vCPUs (AMD EPYC).", "RPBE single point of a molecule in the DFT code, with a search for lower electronic states, 2 runs (2 to 14 atoms): 5 to 14 s each on 8 vCPUs (AMD EPYC).", "rev-vdW-DF2 single point, with a search for lower electronic states (199 atoms): 783 s on 16 vCPUs (AMD EPYC).", "optB88-vdW single point, with a search for lower electronic states (199 atoms): 1,473 s on 16 vCPUs (Intel Xeon).", "RPBE single point, with a search for lower electronic states (199 atoms): 679 s on 16 vCPUs (AMD EPYC).", "rev-vdW-DF2 single points on 4 structures in the DFT code, with a search for lower electronic states (201 atoms): 2,850 s on 16 vCPUs (AMD EPYC).", "optB88-vdW single points on 4 structures in the DFT code, with a search for lower electronic states (201 atoms): 5,764 s on 16 vCPUs (Intel Xeon).", "RPBE single points on 4 structures in the DFT code, with a search for lower electronic states (201 atoms): 2,435 s on 16 vCPUs (AMD EPYC).", "r²SCAN+rVV10 force constants by finite differences in the DFT code, 6 runs (187 to 201 atoms): 382 to 5,177 s each on 16 vCPUs (AMD EPYC, Intel Xeon).", "r²SCAN+rVV10 force constants by finite differences in the DFT code, 2 runs (2 to 14 atoms): 29 to 573 s each on 8 vCPUs (AMD EPYC)."]}